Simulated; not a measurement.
{"series": "Guests put into the same voids of amorphous W₂N, in which only the guest changes", "guest": "Sn", "host": "amorphous W₂N", "what": "One extra Sn atom, put in turn into each cell's roomiest void and the roomiest that lies 4.5 Å or more from that, and the lowest way that was found out of the place in which it comes to rest. That can be the site of a host atom, which it has pushed away. These are single hops, often uphill or with neighbours moving too, and not a path across the film.", "method": "Plane-wave PAW DFT in our DFT code, in neutral cells at the host's own lattice, with a Gaussian smearing of 0.1 eV and no vibrational terms. r²SCAN relaxed the atoms to about 0.025 eV/Å, and ran climbing-image elastic bands to 0.06, at the one k-point (¼, ¼, ¼) and without the program's default test that a top has only one unstable direction. Its energies are single points with a search for lower electronic states, on a shifted 2×2×2 mesh, with a smooth cutoff centred on 510 eV, and are extrapolated to no smearing. PBEsol and RPBE have the same structures, scaled to the host's volume in that functional, with no relaxation or search of their own, so a very low barrier can come out negative. They start from r²SCAN's state, or for a foreign guest from V to Ni afresh, with a moment on it.", "search": "The learned potential PET-MAD-S 1.6 let the guest fall, up to six times, to any lower state that it found within 2 Å or behind a barrier under 0.3 eV. It then pulled it in up to 16 directions until it rested in a well 2 Å or more away, and relaxed up to six of those paths. r²SCAN ran up to four of the lowest. From r²SCAN's start, another learned potential then made bands to up to 32 points around the guest, and r²SCAN ran up to three of the lowest. Where r²SCAN met a lower start, both searches proposed again from there, for up to six rounds in all. r²SCAN's lowest band from the last start that moves the guest 1.8 Å or more is given, with any that ends in a well preferred.", "definitions": "The solution energy is the cell's with the guest, less the host's and that of an atom of the guest's element. Where the host relaxed to a lower state once the guest was taken out, that state is the reference (host_settled_by_eV). The barrier is the path's top over its start, and the top over the element is the sum of those two. Any settling of the glass along the path counts in its top and end. Where the guest's resting place includes the chief moves of a still lower state, which the same cell reached once a guest was taken out in another run, that one is the reference (host_settled_in_another_run_by_eV). An element's reference is its crystal, relaxed in each functional: white (β) Sn. A rate is (kT/h) exp(−barrier/kT), with that prefactor assumed, for a guest that is already at the start. It ignores the hop back, and so is no rate of diffusion. Neighbours lie within 0.45 Å of the sum of the two covalent radii. Charges and volumes are Bader's, and are null where the program warned of unstable basins at or beside the guest, and for Be, whose charges proved erratic. Moments are Hirshfeld's, and in a host that is otherwise no magnet a small one on the cell alone may be an artefact. atoms_near lists those within 3.6 Å of the guest, by their x, y and z from it in Å. band is at the one k-point, and gives each image's distance of the guest from its start in Å, and its energy in eV. Of the other bands, an unfinished one was usually stopped as too high, so its top is no saddle, and one to no well ends under 0.05 eV below its top. band's_warnings are the program's own codes. estimated_change_at_a_relaxed_volume_eV comes from the pressures and the bulk modulus, and isn't included in any value.", "lab_check": "This missed its check. It rests on three loose measurements of Cu's activation energy, with a mark of 25% on average. The last probably includes the energy of solution, and our mean top over the element is 58% under it. We found no value that we could use for amorphous Ta–N, Ta–Si–N, Ti–Si–N, W–N or a carbide. In 32 scored cases in metallic glasses the same barrier was on average 53% off, and too low in all. So these single hops' barriers and rates shouldn't be taken for those of long-range diffusion. No solution energy was checked.", "known_errors": "Sites differ, so in nitrides and carbides a case's mean solution energy has a standard error of about 0.24 eV (34% of its typical size), and its mean barrier one of 0.23 eV (18%). In other hosts those are 0.16 eV (26%) and 0.18 eV (16%). A missed path leaves a barrier too high, and a missed site leaves a solution energy too high and usually its barrier too low. A settling of the glass that no run exposed counts as binding, and leaves a solution energy too low. The later rounds of the search lowered the first round's top by over 0.1 eV in 161 of 791 voids. In 5% of hops the motion across the top is chiefly the host's, so the barrier of the guest's own step may differ. In 15 cases, a search twice as hard from another seed moved 90 solution energies by a mean of 0.24 eV (31% of their mean size): 22 down and 14 up by over 0.1 eV, and at worst by 2.0. It moved 88 barriers by a mean of 0.29 eV (22% of their mean size): 22 down and 24 up by over 0.1 eV, and at worst by 2.5. It moved those 15 cases' mean barriers by a mean of 0.16 eV (12% of their mean size). Going from the one k-point to the mesh moved 1309 barriers of voids and vacancies by a mean of 0.05 eV (5% of their mean size), and a 3×3×3 mesh then moved 16 voids' barriers by a mean of 0.02 eV (1% of their mean size). VASP's r²SCAN, on the same structures, differed from 23 barriers by a mean of 0.005 eV (0.5% of their mean size). The test of a top's order left 13 voids' barriers unchanged, 12 of them in metallic glasses. Three more, in trial cells of nitrides, gave no comparison, as the repeat found a lower start. No larger cell was tried.", "the_host": {"cells": "3 periodic cells with no surface, chosen from four or five for a low energy and no strong Bragg peak, though so small a cell can be partly ordered or demixed. Learned potentials quenched them from the melt (PET-MAD-S 1.6 at about 300 K/ps), with springs to keep hot anions from pairing. The learned PET-MAD-S 1.6 annealed each briefly and kept whichever of 520 or more local disturbances, swaps of unlike atoms among them, lowered it, and r²SCAN relaxed it to about zero stress. Such a glass can still settle further, and a deposited film can be more porous, less pure or crystalline.", "atoms_in_a_cell": {"N": 36, "W": 72}, "in_r²SCAN_without_spin": {"density_g_cm3": 16.05, "one_cell's_rough_bulk_modulus_GPa": 280, "states_at_the_Fermi_level_per_eV_and_atom": 0.44, "mean_Bader_charges_e": {"N": -1.51, "W": 0.76}}}, "over_the_voids": {"solution_energy_eV": {"count": 6, "mean": {"PBEsol": 0.88, "RPBE": 1.24}, "r²SCAN's_range": [-0.37], "r²SCAN's_standard_error": 0.47, "methods'_agreement_beyond_0.05_eV": {"on_each_member's_sign": {"agree": 5, "disagree": 0, "too_close_to_tell": 1}, "on_each_pair's_order": {"agree": 13, "disagree": 2}}}, "barrier_eV": {"count": 6, "mean": {"r²SCAN": 3.02, "PBEsol": 2.86, "RPBE": 2.79}, "r²SCAN's_range": [5.59], "r²SCAN's_standard_error": 0.61, "methods'_agreement_beyond_0.05_eV": {"on_each_member's_sign": {"agree": 6, "disagree": 0}, "on_each_pair's_order": {"agree": 13, "disagree": 1, "too_close_to_tell": 1}}}, "top_over_the_element_eV": {"count": 6, "mean": {"r²SCAN": 4.19, "PBEsol": 3.74, "RPBE": 4.03}, "r²SCAN's_range": [6.08], "r²SCAN's_standard_error": 0.48, "methods'_agreement_beyond_0.05_eV": {"on_each_member's_sign": {"agree": 6, "disagree": 0}, "on_each_pair's_order": {"agree": 13, "disagree": 2}}}}, "voids": [{"cell": 1, "barrier_eV": {"PBEsol": 2.15, "RPBE": 1.53}, "end_over_start_eV": {"PBEsol": 2.03, "RPBE": 1.44}, "log10_of_the_hop's_rate_per_s": {"100 °C": {"r²SCAN": -11.1, "PBEsol": -16.1, "RPBE": -7.8, "spread": 8.3}, "400 °C": {"r²SCAN": -0.2, "PBEsol": -2.9, "RPBE": 1.7, "spread": 4.6}}, "in_r²SCAN": {"start's_distance_from_the_void_Å": 0.1, "at_the_start": {"neighbours": {"N": {"count": 2, "shortest_Å": 2.16, "mean_Å": 2.32}, "W": {"count": 8, "shortest_Å": 2.72, "mean_Å": 2.95}}, "charge_e": 0.69, "volume_Å³": 16.7, "moment_μB": 0.0}, "host_atoms_displaced_over_1_Å_at_the_start": {}, "rise_in_the_cell's_pressure_on_insertion_GPa": 1.81, "estimated_change_at_a_relaxed_volume_eV": {"solution_energy": -0.05, "barrier": -0.29}, "at_the_top": {"neighbours": {"N": {"count": 3, "shortest_Å": 1.96, "mean_Å": 2.26}, "W": {"count": 5, "shortest_Å": 2.53, "mean_Å": 2.85}}, "charge_e": 1.06, "volume_Å³": 16.2, "moment_μB": 0.0}, "moving_most_across_the_top": "the guest", "at_the_end": {"neighbours": {"N": {"count": 3, "shortest_Å": 2.02, "mean_Å": 2.2}, "W": {"count": 8, "shortest_Å": 2.6, "mean_Å": 3.03}}, "charge_e": 1.02, "volume_Å³": 15.7, "moment_μB": 0.0}, "jump_Å": 2.92, "neighbours_left_behind": 7, "other_atoms_that_moved_over_1_Å": ["W 1.1"], "band": [[0.0, 0.0], [0.2, 0.16], [0.7, 0.59], [1.2, 0.75], [1.8, 1.27], [2.4], [2.9, 1.52]], "other_bands'_tops_eV": ["2.54", "2.66", "2.24 (unfinished)", "2.36 (unfinished)", "2.93 (unfinished)"], "moved_with_spin": false, "rise_in_the_cell's_pressure_from_start_to_top_GPa": 2.77}}, {"cell": 1, "barrier_eV": {"PBEsol": 2.1}, "end_over_start_eV": {"PBEsol": 1.81, "RPBE": 2.12}, "log10_of_the_hop's_rate_per_s": {"100 °C": {"r²SCAN": -17.0, "PBEsol": -15.4, "RPBE": -17.0, "spread": 1.6}, "400 °C": {"r²SCAN": -3.4, "PBEsol": -2.6, "RPBE": -3.4, "spread": 0.8}}, "in_r²SCAN": {"start's_distance_from_the_void_Å": 0.9, "at_the_start": {"neighbours": {"N": {"count": 1, "shortest_Å": 2.51, "mean_Å": 2.51}, "W": {"count": 7, "shortest_Å": 2.77, "mean_Å": 2.94}}, "charge_e": 0.33, "volume_Å³": 20.1, "moment_μB": 0.0}, "host_atoms_displaced_over_1_Å_at_the_start": {"N": 3, "W": 2}, "rise_in_the_cell's_pressure_on_insertion_GPa": 3.23, "estimated_change_at_a_relaxed_volume_eV": {"solution_energy": -0.17, "barrier": -0.05}, "at_the_top": {"neighbours": {"N": {"count": 2, "shortest_Å": 2.35, "mean_Å": 2.43}, "W": {"count": 9, "shortest_Å": 2.64, "mean_Å": 3.08}}, "charge_e": 0.44, "volume_Å³": 20.4, "moment_μB": 0.0}, "moving_most_across_the_top": "the guest", "at_the_end": {"neighbours": {"W": {"count": 9, "shortest_Å": 2.59, "mean_Å": 2.98}}, "charge_e": 0.03, "volume_Å³": 20.9, "moment_μB": 0.0}, "jump_Å": 2.87, "neighbours_left_behind": 6, "other_atoms_that_moved_over_1_Å": ["N 2.3", "W 1.4", "N 1.2"], "band": [[0.0, 0.0], [0.1, 0.3], [0.1, 1.36], [0.1, 1.01], [0.1, 0.7], [0.1, 0.68], [0.1, 1.28], [0.6, 1.98], [1.7, 2.41], [2.1, 2.29], [2.9, 2.22]], "band's_warnings": ["neb_end_point"], "other_bands'_tops_eV": ["2.83 (unfinished)", "2.93 (unfinished)"], "proposed_paths_that_gave_no_band": 2, "moved_with_spin": false, "rise_in_the_cell's_pressure_from_start_to_top_GPa": 0.41}}, {"cell": 2, "barrier_eV": {"PBEsol": 2.57, "RPBE": 2.86}, "end_over_start_eV": {"PBEsol": 2.55, "RPBE": 2.82}, "log10_of_the_hop's_rate_per_s": {"100 °C": {"r²SCAN": -26.4, "PBEsol": -21.9, "RPBE": -25.7, "spread": 4.5}, "400 °C": {"r²SCAN": -8.6, "PBEsol": -6.1, "RPBE": -8.2, "spread": 2.5}}, "host_settled_in_another_run_by_eV": {"r²SCAN": 0.68}, "in_r²SCAN": {"start's_distance_from_the_void_Å": 1.1, "at_the_start": {"neighbours": {"N": {"count": 1, "shortest_Å": 2.45, "mean_Å": 2.45}, "W": {"count": 8, "shortest_Å": 2.74, "mean_Å": 2.89}}, "charge_e": 0.17, "volume_Å³": 18.5, "moment_μB": 0.0}, "host_atoms_displaced_over_1_Å_at_the_start": {"N": 2}, "rise_in_the_cell's_pressure_on_insertion_GPa": 4.41, "estimated_change_at_a_relaxed_volume_eV": {"solution_energy": -0.27, "barrier": 0.11}, "at_the_top": {"neighbours": {"N": {"count": 2, "shortest_Å": 2.28, "mean_Å": 2.36}, "W": {"count": 9, "shortest_Å": 2.73, "mean_Å": 3.12}}, "charge_e": 0.66, "volume_Å³": 17.7, "moment_μB": 0.0}, "moving_most_across_the_top": "W, 2.7 Å from the guest", "at_the_end": {"neighbours": {"N": {"count": 2, "shortest_Å": 2.25, "mean_Å": 2.35}, "W": {"count": 8, "shortest_Å": 2.75, "mean_Å": 3.09}}, "charge_e": 0.65, "volume_Å³": 18.1, "moment_μB": 0.0}, "jump_Å": 2.33, "neighbours_left_behind": 5, "other_atoms_that_moved_over_1_Å": ["N 1.9", "W 1.7", "N 1.4", "N 1.3", "W 1.1"], "band": [[0.0, 0.0], [0.1, 0.17], [0.2, 0.4], [0.1, 0.32], [0.1, 0.53], [0.1, 1.33], [0.5, 1.88], [1.4, 2.26], [1.8, 2.76], [2.2, 3.13], [2.3, 3.05]], "proposed_paths_that_gave_no_band": 1, "moved_with_spin": false, "rise_in_the_cell's_pressure_from_start_to_top_GPa": -0.96}}, {"cell": 2, "doubts": ["Some of these results are doubtful; see the notes after them."], "log10_of_the_hop's_rate_per_s": {"100 °C": {"r²SCAN": -10.9, "PBEsol": -6.2, "RPBE": -7.2, "spread": 4.7}, "400 °C": {"r²SCAN": -0.1, "PBEsol": 2.6, "RPBE": 2.0, "spread": 2.7}}, "in_r²SCAN": {"start's_distance_from_the_void_Å": 1.6, "at_the_start": {"neighbours": {"N": {"count": 3, "shortest_Å": 2.15, "mean_Å": 2.22}, "W": {"count": 7, "shortest_Å": 2.76, "mean_Å": 3.17}}, "charge_e": 1.28, "volume_Å³": 16.0, "moment_μB": 0.0}, "host_atoms_displaced_over_1_Å_at_the_start": {"N": 1, "W": 3}, "rise_in_the_cell's_pressure_on_insertion_GPa": 5.19, "estimated_change_at_a_relaxed_volume_eV": {"solution_energy": -0.44, "barrier": 0.01}, "at_the_top": {"neighbours": {"N": {"count": 2, "shortest_Å": 2.21, "mean_Å": 2.34}, "W": {"count": 8, "shortest_Å": 2.73, "mean_Å": 3.12}}, "charge_e": 0.84, "volume_Å³": 18.0, "moment_μB": 0.0}, "moving_most_across_the_top": "W, 3.0 Å from the guest", "at_the_end": {"neighbours": {"N": {"count": 2, "shortest_Å": 2.29, "mean_Å": 2.42}, "W": {"count": 6, "shortest_Å": 2.73, "mean_Å": 2.89}}, "charge_e": 0.46, "volume_Å³": 20.0, "moment_μB": 0.0}, "jump_Å": 1.94, "neighbours_left_behind": 6, "other_atoms_that_moved_over_1_Å": ["N 2.4", "N 1.3", "W 1.2", "W 1.0"], "band": [[0.0, 0.0], [0.1, 0.09], [0.1, 1.3], [0.1, 1.47], [0.1, 1.57], [0.1, 1.74], [0.0, 1.01], [0.2, 1.24], [0.8, 1.77], [1.1, 1.5], [1.9, 1.51]], "band's_warnings": ["neb_end_point"], "other_bands'_tops_eV": ["4.75 (unfinished)"], "moved_with_spin": false, "rise_in_the_cell's_pressure_from_start_to_top_GPa": -0.04}, "notes_on_the_results": {"doubts": ["The guest was still finding lower places when its search ended, so fewer ways out of the last were tried."]}}, {"cell": 3, "took_the_site_of_a_host_atom": "W", "doubts": ["Some of these results are doubtful; see the notes after them."], "solution_energy_eV": {"r²SCAN": -0.37, "PBEsol": -0.76, "RPBE": -0.16}, "barrier_eV": {"r²SCAN": 3.86, "PBEsol": 3.47, "RPBE": 3.53}, "top_over_the_element_eV": {"r²SCAN": 3.48, "PBEsol": 2.71, "RPBE": 3.37}, "end_over_start_eV": {"r²SCAN": 3.29, "PBEsol": 2.99, "RPBE": 2.98}, "log10_of_the_hop's_rate_per_s": {"100 °C": {"r²SCAN": -39.2, "PBEsol": -33.9, "RPBE": -34.8, "spread": 5.3}, "400 °C": {"r²SCAN": -15.7, "PBEsol": -12.8, "RPBE": -13.3, "spread": 2.9}}, "host_settled_by_eV": {"r²SCAN": 0.52}, "in_r²SCAN": {"start's_distance_from_the_void_Å": 2.1, "at_the_start": {"neighbours": {"N": {"count": 1, "shortest_Å": 2.51, "mean_Å": 2.51}, "W": {"count": 10, "shortest_Å": 2.68, "mean_Å": 3.03}}, "charge_e": 0.17, "volume_Å³": 19.2, "moment_μB": 0.0}, "host_atoms_displaced_over_1_Å_at_the_start": {"N": 6, "W": 2}, "rise_in_the_cell's_pressure_on_insertion_GPa": 1.79, "estimated_change_at_a_relaxed_volume_eV": {"solution_energy": 0.0, "barrier": -0.06}, "at_the_top": {"neighbours": {"W": {"count": 8, "shortest_Å": 2.62, "mean_Å": 3.01}}, "charge_e": 0.04, "volume_Å³": 21.3, "moment_μB": 0.0}, "moving_most_across_the_top": "the guest", "at_the_end": {"neighbours": {"W": {"count": 10, "shortest_Å": 2.63, "mean_Å": 2.97}}, "charge_e": -0.04, "volume_Å³": 20.0, "moment_μB": 0.0}, "jump_Å": 3.44, "neighbours_left_behind": 8, "other_atoms_that_moved_over_1_Å": ["N 2.5", "W 1.7", "N 1.3", "W 1.1"], "band": [[0.0, 0.0], [0.1, 0.91], [0.2, 1.54], [0.2, 1.79], [0.2, 1.8], [0.1, 0.62], [0.8, 2.4], [1.7, 3.47], [3.0, 3.63], [3.5, 3.08], [3.4, 3.14]], "band's_warnings": ["neb_end_point"], "other_bands'_tops_eV": ["4.46", "5.87 (unfinished)", "6.27 (unfinished)"], "proposed_paths_that_gave_no_band": 1, "moved_with_spin": false, "rise_in_the_cell's_pressure_from_start_to_top_GPa": 1.18}, "notes_on_the_results": {"doubts": ["The host settled by 0.5 eV around this guest, so its cell is no longer quite the one that other guests met."]}}, {"cell": 3, "solution_energy_eV": {"PBEsol": 0.01, "RPBE": 0.67}, "barrier_eV": {"r²SCAN": 5.59, "PBEsol": 5.45, "RPBE": 5.14}, "top_over_the_element_eV": {"r²SCAN": 6.08, "PBEsol": 5.47, "RPBE": 5.81}, "end_over_start_eV": {"r²SCAN": 5.4, "PBEsol": 5.41, "RPBE": 4.97}, "log10_of_the_hop's_rate_per_s": {"100 °C": {"r²SCAN": -62.6, "PBEsol": -60.8, "RPBE": -56.5, "spread": 6.1}, "400 °C": {"r²SCAN": -28.7, "PBEsol": -27.7, "RPBE": -25.3, "spread": 3.4}}, "host_settled_in_another_run_by_eV": {"r²SCAN": 0.84}, "in_r²SCAN": {"start's_distance_from_the_void_Å": 1.4, "at_the_start": {"neighbours": {"W": {"count": 9, "shortest_Å": 2.75, "mean_Å": 2.97}}, "charge_e": -0.04, "volume_Å³": 19.9, "moment_μB": 0.0}, "host_atoms_displaced_over_1_Å_at_the_start": {"N": 5, "W": 3}, "rise_in_the_cell's_pressure_on_insertion_GPa": 2.04, "estimated_change_at_a_relaxed_volume_eV": {"solution_energy": -0.11, "barrier": -0.23}, "at_the_top": {"neighbours": {"N": {"count": 1, "shortest_Å": 2.48, "mean_Å": 2.48}, "W": {"count": 7, "shortest_Å": 2.7, "mean_Å": 2.9}}, "charge_e": 0.22, "volume_Å³": 19.4, "moment_μB": 0.0}, "moving_most_across_the_top": "the guest", "at_the_end": {"neighbours": {"N": {"count": 1, "shortest_Å": 2.5, "mean_Å": 2.5}, "W": {"count": 8, "shortest_Å": 2.73, "mean_Å": 2.92}}, "charge_e": 0.09, "volume_Å³": 19.6, "moment_μB": 0.0}, "jump_Å": 3.03, "neighbours_left_behind": 7, "other_atoms_that_moved_over_1_Å": ["W 2.3", "W 1.5", "N 1.0"], "band": [[0.0, 0.0], [0.1, 0.95], [0.2, 2.18], [0.3, 1.96], [0.5, 2.02], [1.1, 2.65], [1.5, 3.77], [1.7, 4.36], [2.2, 4.88], [2.7, 5.52], [3.0, 5.34]], "other_bands'_tops_eV": ["7.53"], "moved_with_spin": false, "rise_in_the_cell's_pressure_from_start_to_top_GPa": 1.95}}], "run_times": ["a search for paths on the learned potential PET-MAD-S 1.6 (109 atoms): 6,437 s on 16 vCPUs (AMD EPYC).", "r²SCAN relaxations and elastic bands in our DFT code, for a guest in a void, 17 runs (109 atoms): 11 to 155 s each on one H200.", "searches for saddles and their ends with a learned potential, and not DFT, 9 runs (109 atoms): 41 to 168 s each on one shared H100.", "searches for lower electronic states, and single points in r²SCAN, PBEsol and RPBE, in our DFT code, 10 runs (108 to 109 atoms): 32 to 113 s each on one H200.", "a search for paths on the learned potential PET-MAD-S 1.6, 5 runs (109 atoms): 1,254 to 2,023 s each on 4 vCPUs (AMD EPYC).", "r²SCAN relaxation of an element's crystal in our DFT code (2 atoms): 33 s on 8 vCPUs (AMD EPYC).", "PBEsol relaxation of an element's crystal in our DFT code (2 atoms): 26 s on 8 vCPUs (AMD EPYC).", "RPBE relaxation of an element's crystal in our DFT code (2 atoms): 28 s on 8 vCPUs (AMD EPYC)."]}